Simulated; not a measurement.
{"formula": "RbAgPtF6", "space_group": "P312", "property": "band gap under pressure", "method": {"name": "r²SCAN, from cells of slightly less and more volume with the shape and atoms relaxed, at 0 K", "program": "dft", "known_error": "In our tests of r²SCAN on nine mostly stiff crystals without moments, the gap's dE/d ln V was on average 1.0 eV from the measured one and its dE/dP 7 meV per GPa, though a soft crystal's error per GPa can be many times that."}, "notes": ["The slopes leave out spin–orbit coupling, which can change them.", "The remaining notes are on the crystal's structure and ground state.", "r²SCAN puts Cu's and Ag's filled d levels too high, so such a compound's gap is typically 1 to 2 eV too narrow, and can close."], "caution": "Some of these results are doubtful; see the notes after them.", "structure": {"cell": {"a": 6.013, "c": 5.545}, "sites": [["Rb", "1a", 0, 0, 0], ["Ag", "1d", "1/3", "2/3", 0.5], ["Pt", "1f", "2/3", "1/3", 0.5], ["F", "6l", 0.4, 0.0612, 0.6948]], "relaxed_in": "r²SCAN", "starting_structure": "a calculated one from the Alexandria database"}, "values": {"gap_slope_with_pressure_meV_per_GPa": -31.2, "gap_slope_with_log_volume_eV": 0.59, "least_direct_gap_slope_with_log_volume_eV": 0.47, "hydrostatic_bulk_modulus_GPa": 19.0}, "ground_state": {"method": "r²SCAN", "program": "dft", "energy_above_hull_meV_per_atom": 28, "band_gap_eV": 2.71, "band_gap_with_spin_orbit_eV": 2.66, "magnetic_order": "none"}, "notes_on_the_results": {"notes": ["With 2% less and more volume (steps of 0.02 in ln V), and the shape and atoms relaxed, the pressure changes by +0.39 and −0.37 GPa, which is a bulk modulus of 19.0 GPa. Each 1% of volume changes a by 0.04% and c by 0.92%.", "The r²SCAN gap changes by −11 meV when squeezed and by +12 meV when stretched, so dE/d ln V is 0.59 eV and dE/dP is −31.2 meV per GPa.", "The least direct gap changes by −9 meV when squeezed and by +10 meV when stretched, so its dE/d ln V is 0.47 eV and its dE/dP is −24.6 meV per GPa.", "A slope of under 1 eV in the volume is within the method's error, so even its sign is unsure."]}, "run_times": {"this_property": ["r²SCAN relaxation in a fixed cell, 7 runs (9 atoms, 252 k-points): from 5 s (1 step) to 10 s (3 steps) on 16 vCPUs (AMD EPYC), summing to 50 s.", "r²SCAN single point with band energies, 3 runs (9 atoms): from 6 s (80 k-points, bands at 43 k-points) to 6 s (4×4×4 k-mesh, bands at 42 k-points) on 4 vCPUs (AMD EPYC), summing to 18 s.", "Together these used 15 vCPU-minutes."]}}